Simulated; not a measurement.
{"material": "amorphous Si₀.₇Zn₀.₃O₁.₇ on monolayer WS₂", "family": "amorphous insulators on monolayer channels", "design": {"channel": "WS2", "host": "Si", "guest": "Zn", "share": 0.3, "nitrogen": 0}, "what": "one cell of amorphous Si₀.₇Zn₀.₃O₁.₇", "formula": "Zn13O75Si31", "method": "Quenched from the melt with the learned potential PET-MAD, which also gave the vibrations, and relaxed with its cell in r²SCAN (our DFT code). The gap with vibrations is from one snapshot, so its difference from the gap at rest is noisy. A gap is at Γ. It passes over one filled level for every 20 anions, and up to as many empty ones that are spread over fewer than ten atoms. The optical permittivity is from r²SCAN in VASP.", "check_against_measurements": {"summary": "This method failed its check, against 20 barriers for holes by photoemission on MoS₂ and WS₂ of one or more layers. A change of insulator was 1.31 eV off (root mean square), where 0.5 was allowed and predicting no change gives 1.28. The values were 1.0 eV off, and the worst, one each of TiO₂ and ZnO, 2.5 eV. Three changes of channel on silica were 0.95 eV off, against 0.57. Six conduction edges by internal photoemission were from 0.4 eV too low to 1.4 eV too high. These figures are from before hydrogen was tethered to the anions in the melt. The channel's gap, which the barrier for electrons subtracts, is unchecked, as are the density, the permittivity and the bonds.", "properties": {}}, "caveats": ["By our own rule, a cell is partly crystallised if its cations' strongest Bragg peak is over half a perfect crystal's. Glassy ones have 0.15 to 0.4 of it, and some lie between.", "The hybrid's gaps of these glasses can miss those of real films by about 2 eV either way. Silica's is 9.9 eV against a measured 8.9 (Afanas'ev and Stesmans, 2000)."], "quench_ps": 13.8, "partly_crystallised": false, "density_g_cm3": 2.785, "optical_permittivity_zz": 2.324, "gap_ev": {"r2scan": 3.49, "hse06": 4.746, "dielectric_dependent_pbe0": 7.371, "dielectric_dependent_pbe0_with_vibrations": 6.855}, "cations": {"Si": {"anions_around": 4.0, "median_bond_angstrom": 1.621}, "Zn": {"anions_around": 3.692, "median_bond_angstrom": 1.955}}, "largest_force_left_ev_angstrom": 0.047, "structure_from_learned_potential": {"lattice_angstrom": [[12.092, 0.0, 0.0], [0.0, 12.092, 0.0], [0.0, 0.0, 12.092]], "sites_fractional": [["O", 0.7243, 0.311, 0.0312], ["O", 0.5247, 0.1085, 0.5439], ["O", 0.4782, 0.6766, 0.6572], ["O", 0.9428, 0.9699, 0.4067], ["O", 0.9344, 0.7382, 0.4377], ["O", 0.7948, 0.5176, 0.4313], ["O", 0.0475, 0.4765, 0.4591], ["Zn", 0.0856, 0.0445, 0.8134], ["O", 0.6134, 0.9192, 0.0944], ["O", 0.7403, 0.825, 0.4091], ["O", 0.7456, 0.0641, 0.4902], ["O", 0.7702, 0.6833, 0.5746], ["O", 0.1196, 0.3706, 0.1916], ["O", 0.1224, 0.9129, 0.8909], ["Si", 0.2263, 0.2904, 0.6439], ["O", 0.5294, 0.5382, 0.0019], ["Si", 0.0509, 0.5836, 0.7904], ["Si", 0.0232, 0.8265, 0.8706], ["O", 0.072, 0.7131, 0.8193], ["Zn", 0.0332, 0.4839, 0.1477], ["O", 0.8368, 0.128, 0.3062], ["Zn", 0.9786, 0.8464, 0.3238], ["Zn", 0.232, 0.6226, 0.9772], ["Si", 0.5158, 0.7565, 0.7614], ["Zn", 0.3797, 0.0237, 0.0871], ["O", 0.6941, 0.1143, 0.1443], ["Si", 0.9105, 0.9124, 0.0726], ["O", 0.1853, 0.3477, 0.9829], ["O", 0.4631, 0.1472, 0.0801], ["Si", 0.6096, 0.8385, 0.3839], ["Si", 0.8465, 0.268, 0.9913], ["Si", 0.3887, 0.8081, 0.9665], ["O", 0.4725, 0.1425, 0.7572], ["O", 0.8057, 0.9738, 0.0204], ["Zn", 0.5024, 0.9976, 0.8263], ["O", 0.2626, 0.7727, 0.9991], ["Si", 0.5811, 0.7957, 0.1297], ["O", 0.1498, 0.1736, 0.1107], ["O", 0.6274, 0.7096, 0.817], ["O", 0.1506, 0.604, 0.1095], ["Zn", 0.6239, 0.3712, 0.6692], ["O", 0.8982, 0.2318, 0.6979], ["Si", 0.6526, 0.5753, 0.0385], ["O", 0.1098, 0.2205, 0.6381], ["O", 0.6224, 0.0685, 0.934], ["Si", 0.7258, 0.5603, 0.533], ["O", 0.928, 0.5612, 0.8371], ["O", 0.93, 0.2115, 0.0805], ["O", 0.851, 0.8798, 0.5944], ["Si", 0.4477, 0.2755, 0.0886], ["Si", 0.4774, 0.4536, 0.9103], ["O", 0.4992, 0.314, 0.6092], ["Si", 0.1308, 0.5084, 0.5525], ["Si", 0.8671, 0.0741, 0.4251], ["O", 0.1125, 0.8002, 0.2208], ["O", 0.2696, 0.8098, 0.4272], ["O", 0.7281, 0.4884, 0.65], ["O", 0.3925, 0.6258, 0.4552], ["Si", 0.2708, 0.6767, 0.4341], ["O", 0.8303, 0.1765, 0.8976], ["O", 0.003, 0.6156, 0.2551], ["Si", 0.6808, 0.0242, 0.0451], ["Si", 0.4581, 0.1919, 0.6307], ["O", 0.3428, 0.4841, 0.9068], ["O", 0.9982, 0.0398, 0.6727], ["O", 0.0131, 0.0027, 0.0866], ["O", 0.5217, 0.8831, 0.7281], ["Si", 0.6153, 0.0784, 0.4506], ["Si", 0.8718, 0.5102, 0.9458], ["O", 0.9022, 0.3807, 0.9437], ["O", 0.6898, 0.4978, 0.1419], ["O", 0.5396, 0.7794, 0.478], ["O", 0.2152, 0.4041, 0.576], ["O", 0.3274, 0.3105, 0.135], ["Zn", 0.1666, 0.8851, 0.07], ["O", 0.8826, 0.84, 0.1824], ["Si", 0.6731, 0.3652, 0.1452], ["O", 0.0583, 0.1482, 0.9176], ["Zn", 0.9383, 0.572, 0.4099], ["O", 0.9417, 0.1623, 0.4974], ["O", 0.2225, 0.631, 0.3149], ["Zn", 0.8967, 0.688, 0.1487], ["O", 0.5942, 0.5696, 0.5035], ["O", 0.1958, 0.6244, 0.5319], ["O", 0.2405, 0.3323, 0.7735], ["Zn", 0.5709, 0.2093, 0.8683], ["O", 0.4738, 0.3233, 0.9582], ["Si", 0.8846, 0.9573, 0.6938], ["O", 0.321, 0.2018, 0.6117], ["O", 0.7408, 0.5446, 0.9379], ["Si", 0.195, 0.3019, 0.1106], ["O", 0.4623, 0.7696, 0.0749], ["Si", 0.7219, 0.1761, 0.2609], ["O", 0.58, 0.7871, 0.2623], ["O", 0.6225, 0.1688, 0.3503], ["O", 0.5504, 0.4557, 0.8027], ["O", 0.577, 0.9673, 0.3856], ["O", 0.7417, 0.3078, 0.2418], ["O", 0.9167, 0.558, 0.0623], ["O", 0.4007, 0.9405, 0.9494], ["Si", 0.7972, 0.176, 0.7679], ["Si", 0.0377, 0.1345, 0.0466], ["Si", 0.129, 0.6647, 0.2271], ["Si", 0.8265, 0.7823, 0.5038], ["O", 0.7915, 0.045, 0.7316], ["Si", 0.9884, 0.1713, 0.6199], ["O", 0.543, 0.3383, 0.158], ["O", 0.4172, 0.7375, 0.8574], ["Zn", 0.669, 0.5739, 0.7687], ["O", 0.686, 0.2464, 0.759], ["O", 0.9621, 0.8118, 0.9922], ["O", 0.2697, 0.9567, 0.1682], ["Zn", 0.2612, 0.8799, 0.2969], ["Si", 0.2298, 0.4115, 0.8771], ["O", 0.0647, 0.5376, 0.6699], ["O", 0.9289, 0.8805, 0.7934], ["Si", 0.4998, 0.6613, 0.5257], ["O", 0.148, 0.5228, 0.8673], ["O", 0.6676, 0.7014, 0.0808]]}, "structure_after_r2scan": {"lattice_angstrom": [[11.82, 0.255, 0.281], [0.255, 12.237, -0.234], [0.281, -0.234, 12.058]], "sites_fractional": [["O", 0.7261, 0.3048, 0.0344], ["O", 0.5426, 0.1108, 0.5625], ["O", 0.4679, 0.6856, 0.6604], ["O", 0.9639, 0.9736, 0.3934], ["O", 0.9421, 0.7327, 0.4403], ["O", 0.802, 0.5145, 0.4293], ["O", 0.0573, 0.467, 0.4467], ["Zn", 0.1046, 0.0407, 0.7813], ["O", 0.6256, 0.9139, 0.0919], ["O", 0.7417, 0.8072, 0.4052], ["O", 0.7641, 0.0704, 0.4882], ["O", 0.7717, 0.6801, 0.5786], ["O", 0.0918, 0.3632, 0.1864], ["O", 0.1402, 0.8979, 0.8142], ["Si", 0.2266, 0.2827, 0.6443], ["O", 0.5163, 0.5419, 0.0166], ["Si", 0.0433, 0.5763, 0.7811], ["Si", 0.0314, 0.8293, 0.8344], ["O", 0.0593, 0.7052, 0.7866], ["Zn", 0.0313, 0.4885, 0.1367], ["O", 0.8456, 0.1263, 0.2965], ["Zn", 0.9801, 0.837, 0.3273], ["Zn", 0.2353, 0.6345, 0.9721], ["Si", 0.5093, 0.7619, 0.7657], ["Zn", 0.3609, 0.041, 0.1069], ["O", 0.6889, 0.1117, 0.1491], ["Si", 0.9265, 0.914, 0.0576], ["O", 0.1792, 0.3518, 0.981], ["O", 0.4487, 0.1559, 0.0758], ["Si", 0.6093, 0.8392, 0.3887], ["Si", 0.8537, 0.2659, 0.9864], ["Si", 0.3789, 0.8208, 0.9772], ["O", 0.468, 0.1428, 0.7747], ["O", 0.8187, 0.9806, 0.0161], ["Zn", 0.4961, 0.0005, 0.8426], ["O", 0.2489, 0.7868, 0.0088], ["Si", 0.5771, 0.8013, 0.1327], ["O", 0.1629, 0.1721, 0.0969], ["O", 0.6256, 0.7153, 0.8132], ["O", 0.1655, 0.5959, 0.1092], ["Zn", 0.6188, 0.375, 0.6765], ["O", 0.8874, 0.234, 0.6815], ["Si", 0.6432, 0.5702, 0.0504], ["O", 0.1098, 0.2131, 0.6434], ["O", 0.6242, 0.0655, 0.9396], ["Si", 0.728, 0.5589, 0.5344], ["O", 0.9174, 0.5562, 0.8321], ["O", 0.9385, 0.2054, 0.0691], ["O", 0.8415, 0.8821, 0.5852], ["Si", 0.4397, 0.2839, 0.0928], ["Si", 0.4722, 0.4593, 0.9195], ["O", 0.4893, 0.3131, 0.6344], ["Si", 0.1339, 0.4901, 0.5463], ["Si", 0.8848, 0.0795, 0.4134], ["O", 0.1211, 0.7917, 0.2323], ["O", 0.247, 0.8, 0.4454], ["O", 0.7246, 0.4867, 0.6476], ["O", 0.3942, 0.6297, 0.4548], ["Si", 0.2638, 0.6686, 0.4415], ["O", 0.8423, 0.1792, 0.8861], ["O", 0.0029, 0.6178, 0.2499], ["Si", 0.6858, 0.0217, 0.0464], ["Si", 0.4605, 0.1892, 0.6491], ["O", 0.3344, 0.4896, 0.9104], ["O", 0.9914, 0.0401, 0.6539], ["O", 0.0319, 0.0002, 0.0787], ["O", 0.5102, 0.8872, 0.7379], ["Si", 0.6297, 0.0807, 0.4593], ["Si", 0.8679, 0.5077, 0.9446], ["O", 0.9062, 0.3799, 0.9464], ["O", 0.6822, 0.4922, 0.1485], ["O", 0.5327, 0.7857, 0.4822], ["O", 0.2196, 0.3832, 0.5628], ["O", 0.3154, 0.3264, 0.14], ["Zn", 0.1661, 0.8904, 0.1115], ["O", 0.8992, 0.8446, 0.1675], ["Si", 0.6688, 0.361, 0.1509], ["O", 0.079, 0.1317, 0.9038], ["Zn", 0.947, 0.5669, 0.4047], ["O", 0.9604, 0.168, 0.4809], ["O", 0.2228, 0.6216, 0.3204], ["Zn", 0.9005, 0.694, 0.1433], ["O", 0.5961, 0.5767, 0.5039], ["O", 0.1961, 0.6062, 0.5381], ["O", 0.2368, 0.3394, 0.7695], ["Zn", 0.5696, 0.2059, 0.8812], ["O", 0.4719, 0.332, 0.9649], ["Si", 0.8789, 0.9613, 0.6831], ["O", 0.3244, 0.1881, 0.6197], ["O", 0.7317, 0.5366, 0.9432], ["Si", 0.1864, 0.3043, 0.1069], ["O", 0.4548, 0.7841, 0.0825], ["Si", 0.7241, 0.1746, 0.2627], ["O", 0.5714, 0.7993, 0.2661], ["O", 0.6265, 0.1677, 0.3606], ["O", 0.5489, 0.4666, 0.8109], ["O", 0.5902, 0.9693, 0.3991], ["O", 0.7369, 0.3047, 0.2457], ["O", 0.9153, 0.5645, 0.0554], ["O", 0.3878, 0.9512, 0.966], ["Si", 0.7937, 0.1804, 0.7632], ["Si", 0.0527, 0.1286, 0.0328], ["Si", 0.1359, 0.6571, 0.229], ["Si", 0.825, 0.7751, 0.5053], ["O", 0.7817, 0.052, 0.7253], ["Si", 0.9889, 0.1698, 0.6087], ["O", 0.5361, 0.337, 0.1653], ["O", 0.4106, 0.7438, 0.8678], ["Zn", 0.6696, 0.5751, 0.7751], ["O", 0.68, 0.2553, 0.771], ["O", 0.9865, 0.8236, 0.9669], ["O", 0.2717, 0.963, 0.2036], ["Zn", 0.2596, 0.8813, 0.3256], ["Si", 0.2225, 0.4175, 0.8774], ["O", 0.0618, 0.5092, 0.6671], ["O", 0.9212, 0.8854, 0.78], ["Si", 0.4963, 0.6689, 0.5283], ["O", 0.1378, 0.5283, 0.8682], ["O", 0.661, 0.6956, 0.0891]]}, "run_times": ["r²SCAN and HSE06 on the channel in our DFT code, 2 runs (3 to 12 atoms): 22 to 28 s each on 16 vCPUs (AMD EPYC, Intel Xeon).", "melt, quench and vibrations of the glass with PET-MAD, 6 runs (119 atoms): 2,493 to 3,565 s each on 4 vCPUs (AMD EPYC).", "r²SCAN relaxation of the glass in our DFT code, 6 runs (119 atoms): 314 to 859 s each on 16 vCPUs (AMD EPYC).", "levels of the glass in our DFT code, once with HSE06 and twice with dielectric-dependent PBE0, 6 runs (119 atoms): 268 to 503 s each on 16 vCPUs (AMD EPYC, Intel Xeon).", "melt and quench of the film with PET-MAD, 16 runs (147 atoms): 1,758 to 3,210 s each on 4 vCPUs (AMD EPYC).", "relaxation of the sheet on the film with PET-MAD and D3, 16 runs (183 atoms): 460 to 771 s each on 4 vCPUs (AMD EPYC).", "r²SCAN+rVV10 relaxation of the stack in our DFT code, 16 runs (183 atoms): 66 to 204 s each on 16 vCPUs (AMD EPYC, Intel Xeon)."]}